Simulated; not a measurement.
{"formula": "V2ICl5", "space_group": "P1", "property": "band gap", "method": {"name": "HSE06, without phonons or spin–orbit coupling, but for the values that name the coupling", "program": "dft", "known_error": "In our tests on 44 magnetic insulators of 3d metals, HSE06 missed the measured gap, mostly an edge of absorption, by 0.7 eV on average, and was usually too wide."}, "notes": ["Whether the gap is direct is judged in the zone of the magnetic cell, which is twice as large as the crystal's primitive cell and folds its bands.", "HSE06 can hold up moments and open a false gap in a compound that is really a metal, as many with one d electron or a mixed valence are.", "That is with the moments along c, and is only an estimate, since a magnet's band edges may be other states in the two methods.", "The remaining notes are on the crystal's structure and ground state.", "r²SCAN+U+rVV10 can choose the wrong magnetic order, or give one to a crystal that really has none.", "With a U, an order of the d orbitals can distort a crystal far more than it really does."], "values": {"band_gap_eV": 2.42, "gap_type": "indirect", "least_direct_gap_eV": 2.46, "band_gap_with_spin_orbit_eV": 2.31, "sizes_of_the_largest_moments_within_atomic_spheres_μB": {"V": 1.72}}, "structure": {"cell": {"a": 6.017, "b": 6.297, "c": 6.302, "alpha": 63.1, "beta": 86.11, "gamma": 87.14}, "sites": [["V", "1a", 0, 0, 0], ["V", "1a", 0.4933, 0.0005, 0.0005], ["I", "1a", 0.7432, 0.3444, 0.6555], ["Cl", "1a", 0.2211, 0.2865, 0.0218], ["Cl", "1a", 0.2512, 0.7118, 0.2876], ["Cl", "1a", 0.2664, 0.9808, 0.7135], ["Cl", "1a", 0.7257, 0.0143, 0.2856], ["Cl", "1a", 0.7712, 0.7146, 0.9852]], "relaxed_in": "r²SCAN+U+rVV10 (U = 1 eV on V)", "starting_structure": "a calculated one from the Open Quantum Materials Database"}, "ground_state": {"method": "r²SCAN+U+rVV10", "program": "dft", "energy_above_hull_meV_per_atom": 60, "band_gap_eV": 1.33, "band_gap_with_spin_orbit_eV": 1.22, "magnetic_order": "antiferromagnetic"}, "notes_on_the_results": {"notes": ["The gap with spin–orbit coupling is HSE06's, less the 0.11 eV that the coupling takes from the gap in r²SCAN+U+rVV10 on this structure.", "The remaining notes are on the crystal's structure and ground state.", "The crystal's relaxation began in space group Amm2 with 8 atoms in the primitive cell, and didn't keep that symmetry."]}, "run_times": {"this_property": ["HSE06 single point with band energies (16 atoms, 18 k-points, bands at 7 k-points, spin-polarised): 2.0 min on 16 vCPUs (Intel Xeon)."]}}